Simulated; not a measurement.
{"material": "amorphous Al₄₅Si₄₄Sc₁₁ oxynitride with 30% N", "family": "silicate, aluminate and oxynitride glasses", "design": {"Al": 45, "Mg": 0, "Sr": 0, "La": 0, "Y": 0, "Sc": 11, "Ta": 0, "Ti": 0, "nitrogen": 30}, "nominal_atomic_percent": {"Al": 18.03, "Si": 17.63, "Sc": 4.41, "O": 41.95, "N": 17.98}, "method": "A learned potential (a NEP fitted to r²SCAN) cooled 16 melts of about 400 atoms from 3752 K at 7 K/ps in LAMMPS. Anions were kept from pairing in the melts, and any percentage of N in the name is of the anions. The densities and neighbours are the potential's, at 300 K, over the 16 that stayed amorphous. The mean coordination counts the anions around a cation, which lie within 2.4 Å of Al, 2.75 Å of Sc and 2.1 Å of Si, or 0.1 Å more for nitrogen. The neighbours are counted in the same way. The rest are means over small cells, which the potential quenched faster. r²SCAN in the DFT code relaxed the atoms without spin, in a cell whose volume the potential had set, and HSE06 was run on the result. A gap lies between a cell's highest filled and lowest empty levels at Γ, so tail and defect states count. The formation energy is from the elements' crystals and O₂ and N₂ molecules, with no correction. The quench is many orders of magnitude faster than any real melt's, and the glass has no hydrogen or pores, so a deposited film may be denser or lighter. This composition may crystallise, unmix or lose nitrogen when it is really melted.", "check_against_measurements": {"summary": "This method's density was compared with 56 measurements on bulk silicate, aluminate and oxynitride glasses, of which 23 were new after the potential's last refit. It was 4% low on average and 11% low at worst, in the only glass with Ta, and a change between two glasses was off by 3.7% (root mean square). Only one glass had Ti, and every one with nitrogen also had Mg, Sr, Sc, Y or La. The number density is the same quantity over the known mean mass, so it has the same errors. No deposited film was compared, and nor was any gap, formation energy or coordination number.", "properties": {"density": {"bar": "met", "least_change_taken_as_resolved": "8%"}, "number density": {"bar": "met", "least_change_taken_as_resolved": "8%"}}}, "density_g_per_cm3": {"mean": 2.908, "standard_error": 0.01}, "atoms_per_nm3": {"mean": 83.268, "standard_error": 0.272}, "mean_coordination": {"mean": 4.317, "standard_error": 0.012}, "formation_energy_ev_per_atom": {"mean": -2.471, "standard_error": 0.017}, "r2scan_gap_ev": {"mean": 3.158, "standard_error": 0.112}, "hse06_gap_ev": {"mean": 4.28, "standard_error": 0.101}, "each_glass_density_g_per_cm3": [2.931, 2.902, 2.943, 2.92, 2.913, 2.801, 2.888, 2.898, 2.89, 2.9, 2.932, 2.98, 2.887, 2.939, 2.894, 2.909], "neighbours": {"Al": {"O": {"number": 3.092, "distance_angstrom": 1.828}, "N": {"number": 1.191, "distance_angstrom": 1.896}}, "Sc": {"O": {"number": 4.307, "distance_angstrom": 2.195}, "N": {"number": 1.41, "distance_angstrom": 2.27}}, "Si": {"O": {"number": 2.195, "distance_angstrom": 1.652}, "N": {"number": 1.807, "distance_angstrom": 1.724}}}, "small_cells": {"asked": 6, "relaxed": 6, "with_hse06": 6, "whose_relaxation_ended_early": 0, "with_crystalline_order": 0}, "run_times": ["a learned potential's quench at 7 K/ps in LAMMPS, 4 melts to a run, 4 runs (399 to 402 atoms): 4,499 to 4,594 s each on 4 vCPUs (AMD EPYC).", "a learned potential's quench of 6 small cells in LAMMPS (80 atoms): 318 s on 4 vCPUs (AMD EPYC).", "r²SCAN relaxation, 6 runs (80 to 82 atoms): 16 to 58 s each on 16 vCPUs (AMD EPYC, Intel Xeon).", "r²SCAN single point, 6 runs (80 to 82 atoms): 9 to 18 s each on 16 vCPUs (AMD EPYC, Intel Xeon).", "HSE06 single point, 6 runs (80 to 82 atoms): 13 to 27 s each on 16 vCPUs (AMD EPYC, Intel Xeon)."]}